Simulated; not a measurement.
{"formula": "LiNiPO4", "space_group": "Pnma", "property": "the optical frequencies, with the atoms that move in each", "method": {"name": "lattice dynamics at Γ, starting from the crystal as relaxed in vdW-DF-cx", "program": "VASP 6.6.1", "run_in": "vdW-DF-cx", "as_run": ["VASP calculated the vibrations at Γ from displacements in vdW-DF-cx, for the relaxed crystal, in its magnetic order."], "in_general": "The harmonic frequencies at the zone centre of the primitive cell are calculated in the ground state's own method and magnetic order, for a metal or an insulator. They leave out the longitudinal shift, anharmonicity and the rest of the zone, so they can't show that a crystal is stable. Against 15 or more crystals' measurements, r²SCAN's and HSE06's highest frequency was typically 2 or 3% off, more if soft. Our DFT code gives the force constants, or VASP the forces on displaced atoms, from which our own scripts take them. The scripts impose the crystal's symmetry and the acoustic sum rule, and find the modes."}, "notes": ["VASP calculated the vibrations at Γ from displacements in vdW-DF-cx, for the relaxed crystal, in its magnetic order."], "structure": {"cell": {"a": 9.969, "b": 5.84, "c": 4.684}, "sites": [["Li", "4a", 0, 0, 0], ["Ni", "4c", 0.2263, 0.25, 0.4877], ["P", "4c", 0.4057, 0.25, 0.9215], ["O", "4c", 0.0503, 0.25, 0.7025], ["O", "4c", 0.403, 0.25, 0.2487], ["O", "8d", 0.1674, 0.5399, 0.2782]], "relaxed_in": "vdW-DF-cx", "starting_structure": "a measured one from the Crystallography Open Database"}, "values": {"lowest_optical_vibration_at_Γ_in_cm⁻¹": 113, "highest_vibration_at_Γ_without_the_longitudinal_shift_in_cm⁻¹": 1079}, "notes_on_the_results": {"notes": ["Optical vibrations at Γ in cm⁻¹, each with the element that has the largest share of its kinetic energy: 113 (55% Ni), 118 (61% Ni), 127 (45% O), 158 (55% O), 165 (69% Ni), 170 (60% Ni), 179 (48% O), 180 (44% O), 185 (86% O), 190 (50% Li), 191 (81% Ni), 195 (72% Ni), 198 (86% O), 199 (93% Ni), 216 (46% Ni), 217 (44% O), 234 (37% Li), 236 (44% O), 246 (56% O), 249 (62% O), 257 (62% O), 257 (34% Ni), 258 (80% O), 259 (55% O), 273 (47% Li), 281 (97% Li), 282 (41% O), 286 (92% Li), 294 (51% Li), 296 (53% Ni), 303 (41% Li), 303 (92% O), 312 (50% O), 315 (95% O), 317 (91% O), 323 (81% O), 328 (85% O), 340 (89% O), 348 (91% O), 363 (82% Li), 375 (66% Li), 402 (97% O), 421 (95% O), 430 (99% O), 437 (93% O), 447 (94% O), 450 (98% O), 456 (77% Li), 457 (78% Li), 479 (97% O), 493 (83% O), 502 (50% Li), 506 (60% O), 508 (56% O), 514 (75% Li), 534 (53% O), 536 (79% O), 540 (72% O), 547 (82% O), 548 (82% O), 552 (78% O), 598 (77% O), 599 (64% O), 609 (79% O), 611 (67% O), 881 (97% O), 884 (98% O), 886 (98% O), 886 (98% O), 898 (60% O), 905 (58% O), 908 (58% O), 915 (57% O), 964 (60% O), 970 (59% O), 973 (62% O), 1032 (57% O), 1036 (58% O), 1049 (58% O), 1056 (55% O), 1079 (56% O). In a polar crystal these are the transverse frequencies.", "Each element's frequency in cm⁻¹, if one of its atoms moved in every primitive cell, all in step, with the other atoms held, as a root mean square over sites and directions: Li 374, Ni 227, P 699 and O 569. The root mean square of all the frequencies at Γ, with the three acoustic ones as zero, is 531 cm⁻¹."]}, "run_times": {"this_calculation": ["VASP, vdW-DF-cx forces in one displaced cell for Γ phonons, 28 runs (28 atoms, 80 k-points, spin-polarised): 8.8 to 16 min each on 16 vCPUs, summing to 5.9 h."]}}